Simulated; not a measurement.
{"formula": "Rb3Li2HgF8", "space_group": "P-3m1", "property": "band gap", "method": {"name": "HSE06, without phonons or spin–orbit coupling", "program": "dft", "known_error": "In our tests HSE06 and r²SCAN disagreed on which magnets are half-metals, as on Co₂MnSi and Co₂FeSi, and we have no test of one spin's gap against measurement."}, "notes": ["HSE06 exaggerates a metal's splitting of the spins, and can make a half-metal of one that really has no such gap, or no moments.", "The calculation keeps the crystal's symmetry, so it could miss a gap that needs orbitals or charges to order, or atoms to pair.", "The remaining notes are on the crystal's structure and ground state.", "Without a U, r²SCAN can turn an insulating oxide or halide with moments into a metal.", "r²SCAN can give a metal moments that are too large, or that the real one lacks, and can choose the wrong order."], "caution": "The crystal's structure or ground state is in some doubt; see the notes after the results.", "values": {"band_gap_eV": 0.0, "gap_of_one_spin_eV": 6.02, "sizes_of_the_largest_moments_within_atomic_spheres_μB": {"Hg": 0.23, "F": 0.11}}, "structure": {"cell": {"a": 5.95, "c": 7.766}, "sites": [["Rb", "1a", 0, 0, 0], ["Rb", "2d", "1/3", "2/3", 0.3368], ["Li", "2d", "1/3", "2/3", 0.7764], ["Hg", "1b", 0, 0, 0.5], ["F", "2d", "1/3", "2/3", 1], ["F", "6i", 0.1699, 0.8301, 0.6719]], "relaxed_in": "r²SCAN", "starting_structure": "a calculated one from the Alexandria database"}, "ground_state": {"method": "r²SCAN", "program": "dft", "energy_above_hull_meV_per_atom": 64, "band_gap_eV": 0.0, "band_gap_with_spin_orbit_eV": 0.0, "magnetic_order": "ferromagnetic"}, "notes_on_the_results": {"notes": ["It is a half-metal in HSE06: the majority spin has a gap of 6.02 eV, with the Fermi level about 0.7 eV above the gap's lower edge.", "In r²SCAN it is a half-metal too.", "The remaining notes are on the crystal's structure and ground state.", "The Hg ions lie on a symmetry axis and, by a rough count from the net moment, may have their d level partly filled. Uniform strains that split it led to no clearly lower state, but no run started from a Jahn–Teller distortion that alternates from ion to ion. So r²SCAN could have missed a gap that needs such a distortion, or an order of the orbitals or charges.", "The ground state's Fermi level lies less than 0.1 eV below a gap of about 4.4 eV, with 1 hole between them for every 14 atoms."]}, "run_times": {"this_property": ["HSE06 single point with band energies (14 atoms, 100 k-points, bands at 7 k-points, spin-polarised): 2.1 min on 16 vCPUs (Intel Xeon)."]}}